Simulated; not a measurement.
{"formula": "LaNiPtZn", "space_group": "R3m", "property": "plasma frequency and Fermi velocity", "method": {"name": "r²SCAN", "program": "The DFT code and BoltzTraP2 26.3.1", "known_error": "In our tests on 28 metals, its plasma frequencies missed the measured ones by 13% in the median and were mostly too high, most of all in the magnets Fe and FeSn, at 1.7 and 2.6 times the measured."}, "notes": ["BoltzTraP2 interpolated the bands from 786 irreducible k-points. The sums over the Fermi surface are at 300 K, without spin–orbit coupling. The plasma frequency is Drude's, unscreened. All electrons are taken to have one mean free path λ, which isn't calculated. Correlations that make electrons heavier are left out."], "values": {"plasma_frequency_eV": 4.06, "rms_fermi_velocity_1e5_m_per_s": 5.25, "resistivity_times_mean_free_path_1e-16_ohm_m2": 16.6, "lowest_plasma_frequency_eV": 2.98, "highest_plasma_frequency_eV": 4.5, "resistivity_times_mean_free_path_along_best_axis_1e-16_ohm_m2": 14.1, "resistivity_times_mean_free_path_along_worst_axis_1e-16_ohm_m2": 25.7}, "structure": {"cell": {"a": 4.3, "c": 14.65}, "sites": [["La", "3a", 0, 0, 0], ["Ni", "3a", 0, 0, 0.1943], ["Pt", "3a", 0, 0, 0.7946], ["Zn", "3a", 0, 0, 0.5033]], "relaxed_in": "r²SCAN", "starting_structure": "a calculated one from the Alexandria database"}, "ground_state": {"method": "r²SCAN", "program": "dft", "energy_above_hull_meV_per_atom": 75, "magnetic_order": "none"}, "notes_on_the_results": {"notes": ["The plasma frequency is 4.50 eV in the ab plane and 2.98 along c, with a root mean square of 4.06. On their own k-mesh, these sums have 0.45 states per eV and atom at the Fermi level.", "The resistivity times λ is 14.1 × 10⁻¹⁶ Ω m² in the ab plane and 25.7 along c, with a harmonic mean of 16.6."]}, "run_times": {"this_property": ["r²SCAN single point with band energies, 4 runs (4 atoms, 675 k-points): from 13 s (bands at 146 k-points) to 22 s (bands at 320 k-points) on 4 vCPUs (AMD EPYC), summing to 71 s.", "r²SCAN single point with band energies (4 atoms, 675 k-points, bands at 786 k-points): 10 s on 16 vCPUs (AMD EPYC).", "BoltzTraP2, band interpolation and Boltzmann transport, 3 runs (4 atoms, 3 bands): from 5 s (280 irreducible k-points) to 9 s (786 irreducible k-points) on 4 vCPUs (AMD EPYC), summing to 20 s.", "Together these used 8.7 vCPU-minutes."]}}